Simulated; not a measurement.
{"formula": "Co4Sn5", "space_group": "P2_1/m", "property": "relaxed structure and formation energy", "method": {"name": "r²SCAN", "program": "dft", "known_error": "On magnetic metals in our tests, it missed measured formation enthalpies by 0.08 eV per atom and volumes by 2% on average. Its competing phases and elements may have used any of our builds. Put on one zero, their energies agreed within 0.13 meV per atom in nine of ten, but about one magnetic run in fifty ended in another state."}, "notes": ["The values with spin–orbit coupling rest on a further run, with no atom moved and the spins started along c. All the others leave it out.", "The hull is built from a list of measured and predicted phases of these elements, in the same method. Most of those were relaxed by a learned potential and then loosely by DFT, which in a few left the potential's cell as it was.", "In our tests the cohesive energies of 22 transition metals missed by 0.4 eV per atom on average, and a compound carries its elements' errors in proportion.", "The states at the Fermi level are averaged over about 0.1 eV.", "A label such as Co1 counts that element's sites, in the structure's order.", "The formation energy is relative to ferromagnetic fcc Co (lower in r²SCAN than its usual form) and grey Sn.", "Our list of phases has no other structure of this formula, so none was compared.", "r²SCAN puts the magnetic metals Cr, Fe and Co too low in energy beside many of their compounds, so one that has been made can seem unstable, most of all where that element is among its competing phases. In our tests, the formation energies of CoSb, Co₂P, Zr₂Co, HfCo₂, FeGe, FeSi and Cr₃Si lay about 0.1 to 0.2 eV per atom above measured ones, but those of Pt's alloys with Cr or Fe (CrPt₃, FePt, FePt₃ and Fe₃Pt) lay about as far below. r²SCAN puts grey tin, the reference for Sn, about 0.1 eV per atom too far below white tin, the metal (against the real difference in Mehl et al., arXiv:2010.07168). So a metal's formation energy can be about 0.1 eV too high for each Sn atom, as our fit to measured intermetallics also finds, with a wide scatter. That changes its energy above the hull only where elemental Sn is a competing phase.", "r²SCAN can give a metal moments that are too large, or that the real one lacks, and can choose the wrong order."], "caution": "Some of these results are doubtful; see the notes after them.", "values": {"formation_energy_eV_per_atom": 0.235, "energy_above_hull_meV_per_atom": 235, "cohesive_energy_eV_per_atom": 3.68, "band_gap_eV": 0.0, "states_at_fermi_level_per_eV_per_atom": 0.31, "unenhanced_sommerfeld_coefficient_mJ_per_K2_per_mol_of_atoms": 0.74, "density_g_per_cm3": 8.58, "volume_Å3_per_atom": 17.83, "magnetic_order": "antiferromagnetic", "kind_of_order_is_decided_in_this_method": true, "net_moment_μB_per_formula_unit": 0.0, "formation_energy_with_spin_orbit_eV_per_atom": 0.237, "band_gap_with_spin_orbit_eV": 0.0, "states_at_fermi_level_with_spin_orbit_per_eV_per_atom": 0.32, "dimensions_of_bonding": 3, "is_polar": false, "nearest_neighbours_Å": {"Co–Sn": 2.48}, "neighbours": {"Co1": "6 Sn at 2.48 to 2.66 Å and 4 Co (2 at 3.00, 1 at 3.05 and 1 at 3.08 Å)", "Co2": "7 Sn at 2.66 to 2.75 Å", "Co3": "6 Sn (2 at 2.58, 3 at 2.64 and 1 at 2.72 Å) and 3 Co (1 at 2.97 and 2 at 3.00 Å)", "Co4": "6 Sn at 2.59 to 2.68 Å and 2 Co at 2.97 and 3.05 Å", "Sn1": "6 Co at 2.64 to 2.69 Å and 1 Sn at 3.02 Å", "Sn2": "4 Co (1 at 2.48, 2 at 2.58 and 1 at 2.66 Å) and 5 Sn (2 at 2.89, 1 at 3.03 and 2 at 3.04 Å)", "Sn3": "4 Co (1 at 2.72, 2 at 2.73 and 1 at 2.75 Å) and 5 Sn (2 at 2.88, 2 at 2.89 and 1 at 3.02 Å)", "Sn4": "5 Co (3 at 2.59 and 2 at 2.60 Å) and 2 Sn at 3.04 Å", "Sn5": "6 Co at 2.50 to 2.68 Å and 1 Sn at 3.03 Å"}, "lowest_mixture_of_other_formulas": [{"formula": "Sn", "share_of_atoms": 0.556}, {"formula": "Co", "share_of_atoms": 0.444}], "energy_above_that_mixture_meV_per_atom": 235}, "structure": {"cell": {"a": 6.31, "b": 3.914, "c": 13.261, "beta": 101.43}, "sites": [["Co", "2e", 0.1136, 0.25, 0.2751], ["Co", "2e", 0.2095, 0.25, 0.0566], ["Co", "2e", 0.2467, 0.25, 0.7239], ["Co", "2e", 0.2958, 0.25, 0.506], ["Sn", "2e", -0.0048, 0.25, 0.8614], ["Sn", "2e", 0.4826, 0.25, 0.2372], ["Sn", "2e", 0.4834, 0.25, 0.9192], ["Sn", "2e", 0.6803, 0.25, 0.6202], ["Sn", "2e", 0.8814, 0.25, 0.4078]], "relaxed_in": "r²SCAN", "before_relaxation": {"source": "a guess, made by putting other elements into a known structure and scaling its cell", "space_group": "P2_1/m", "cell": {"a": 6.059, "b": 3.725, "c": 12.695, "beta": 100.03}, "sites": [["Co", "2e", 0.1075, 0.25, 0.2737], ["Co", "2e", 0.2188, 0.25, 0.0493], ["Co", "2e", 0.2898, 0.25, 0.7312], ["Co", "2e", 0.3002, 0.25, 0.5015], ["Sn", "2e", 0.0217, 0.25, 0.859], ["Sn", "2e", 0.4722, 0.25, 0.2246], ["Sn", "2e", 0.4913, 0.25, 0.9216], ["Sn", "2e", 0.6428, 0.25, 0.6371], ["Sn", "2e", 0.8905, 0.25, 0.4242]]}}, "notes_on_the_results": {"notes": ["DFT reaches this structure both by itself and after a learned potential has taken the relaxation's first steps. No distortion of lower symmetry was looked for, except any that an order of spins or orbitals brings, so the crystal may be unstable against one.", "In its magnetic order, a distortion strains the crystal by up to 0.4% and shifts atoms by up to 0.01 Å, which is averaged out in the structure that is given."]}, "run_times": {"relaxation_and_ground_state": ["The learned potential PET-OMat, first guess at the structure, which DFT may not use (18 atoms): 15 s on 4 vCPUs (AMD EPYC).", "r²SCAN single point, with its SCF unconverged (18 atoms, 36 k-points, spin-polarised): 4.0 min on 4 vCPUs (AMD EPYC).", "r²SCAN single point, 5 runs (18 atoms, spin-polarised): from 75 s to 4.5 min (both of those: 120 k-points, light settings) on 16 vCPUs (AMD EPYC), summing to 14 min.", "r²SCAN relaxation, 3 runs (spin-polarised, 7 steps): from 43 s (18 atoms, 60 k-points) to 2.4 min (36 atoms, 75 k-points) on 16 vCPUs (AMD EPYC), summing to 4.0 min.", "r²SCAN single point (18 atoms, 36 k-points, spin-polarised): 43 s on 4 vCPUs (AMD EPYC).", "r²SCAN single point, 64 runs: from 9 s (18 atoms, 120 k-points, light settings) to 2.4 min (36 atoms, 60 k-points, spin-polarised, light settings) on 16 vCPUs (AMD EPYC), summing to 56 min.", "r²SCAN single point with band energies (36 atoms, 162 k-points, bands at 200 k-points, spin-polarised): 6.4 min on 16 vCPUs (AMD EPYC).", "r²SCAN single point with density of states (36 atoms, 36 k-points, 288-point k-mesh for the density of states, spin-polarised): 2.6 min on 16 vCPUs (AMD EPYC).", "r²SCAN+SOC single point with density of states (36 atoms, 36 k-points, 288-point k-mesh for the density of states): 9.3 min on 16 vCPUs (AMD EPYC).", "Together these used 25 vCPU-hours."]}}